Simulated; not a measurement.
{"property": "core-level binding energies and their shifts (XPS)", "molecule": "Sb(NMe2)3", "molecule_name": "tris(dimethylamido)antimony", "structure_from": "One conformer of a single free molecule, which r²SCAN+rVV10 in our DFT code relaxed from the learned potential OrbMol's. Some such vapours are largely dimers, and some of these compounds may never have been made.", "series": ["Core levels of compounds of Sb, as free molecules, changing the ligands", "Core levels of the compounds M(NMe2)3, as free molecules, changing the central atom M"], "definition": "A binding energy is the energy that takes one electron out of that atom's core shell, with the other electrons relaxed and the nuclei held, as in the main line of an X-ray photoelectron spectrum (XPS). It counts from the vacuum level. A shift is this line less the other, so that a positive one is a higher binding energy. Its initial-state part is the change in the depth of the shell's Kohn–Sham level without a hole, and its final-state part is the rest, which is negative where the hole is better screened. Satellites, multiplets and vibrations are left out.", "method": "Plane-wave PAW DFT in VASP 6.6.1, in r²SCAN, HSE06, RPBE and PBEsol, all on that one structure, with a cutoff of 450 eV, real-space projectors, Gaussian smearing of 0.05 eV and a cube 17 Å wide, with the Coulomb kernel cut off. The PAW files are Sb_d_GW, C, N_GW and H. Each energy is the difference of two self-consistent total energies, with and without the hole (ΔSCF). The hole is spherical and has no spin, and the rest of the core is frozen. The runs have no spin. The electron leaves the molecule. With a hole the bands' fillings are held, with few or no empty bands, so VASP's warnings of too few bands and of their order are expected. The energy is minimised until a step gains under 3 meV, or for at most 40 steps (twice, if those still gain over 30), in PBEsol from the ground state's orbitals, and then in each other functional from the last one's. That aims at the state which grows out of the ground state, though where the hole pulls an empty level down, electrons can drift into it. Charges are Bader's, from critic2, and count the hole's own. They're only a rough guide to a shift, since a hole makes its atom's basin swell, and the border between two atoms of one element moves easily.", "scale": "The calculation gives only differences, so each functional is made to match one measured line of each element, which no shift depends on: Sb 3d5/2 at 528.2 eV from the Fermi level in antimony (as given by the X-Ray Data Booklet), with HSE06 made to match r²SCAN on SbH3 gas instead; C 1s at 290.84 eV in CH4 gas (as given by Wang and Chong, 2025); N 1s at 405.52 eV in NH3 gas (as given by Jana and Herbert, 2023). ", "known_errors": "Our lab check was on free molecules. r²SCAN missed 90 measured shifts between two gases or two atoms of one by 0.14 eV on average, or 7% of their mean size (HSE06 by 0.16 eV, RPBE by 0.21 eV and PBEsol by 0.17 eV), and by 0.8 at most, and had the right sign in 86 of the 86 of 0.2 eV or more. That met our own marks. It didn't cover all of this molecule's elements. The scale of Sb is set in a metallic crystal, and carries over to other materials less well. On such scales r²SCAN's binding energies of gases were off from measurements by -0.1 to +0.1 eV for Sn, -1.2 to -0.3 eV for Ti, -1.1 to -0.3 eV for Cr, +0.3 to +0.4 eV for Fe and +0.2 to +0.9 eV for Co (at most 0.3%), and no other element was tested. A distance between such a line and another element's has that error too, and shifts between like compounds should be surer. On the molecules by which we chose the PAW files, r²SCAN's shifts differed on average from those of all-electron PySCF, whose whole core relaxes, by 0.01 eV for Sb (0%; 3 molecules; 0.03 eV in the final-state part alone), 0.05 eV for C (1%; 10 molecules; 0.03 eV in the final-state part alone) and 0.04 eV for N (1%; 8 molecules; 0.02 eV in the final-state part alone). A line also depends on its structure: bonds 0.02 Å shorter moved one molecule's Hf 4f by 0.22 eV.", "lines": [{"line": "Sb 3d5/2", "atom": "Sb1", "which_is": "Sb bonded to 3 N", "atoms_like_it_with_itself": 1, "bond_lengths_ang": {"N": [2.03, 2.03, 2.05]}, "binding_energy_eV": {"r²SCAN": 534.69, "HSE06": 534.8, "RPBE": 534.6, "PBEsol": 534.67}, "shifts": [{"from": "free SbH3's Sb bonded to 3 H", "eV": {"r²SCAN": -0.85, "HSE06": -0.74, "RPBE": -0.9, "PBEsol": -0.88}, "initial-state_part_in_r²SCAN_eV": -0.1, "final-state_part_in_r²SCAN_eV": -0.75}], "in_r²SCAN": {"bader_charge_without_and_with_the_hole_e": [1.57, 1.84]}}, {"line": "C 1s", "atom": "C2", "which_is": "C bonded to 3 H and N", "atoms_like_it_with_itself": 6, "bond_lengths_ang": {"H": [1.09, 1.1, 1.1], "N": [1.45]}, "binding_energy_eV": {"r²SCAN": 290.87, "HSE06": 290.89, "RPBE": 290.79, "PBEsol": 290.88}, "shifts": [{"from": "free CH4's C bonded to 4 H", "eV": {"r²SCAN": 0.03, "HSE06": 0.05, "RPBE": -0.05, "PBEsol": 0.04}, "initial-state_part_in_r²SCAN_eV": 0.9, "final-state_part_in_r²SCAN_eV": -0.87}], "in_r²SCAN": {"bader_charge_without_and_with_the_hole_e": [0.32, -0.77], "range_of_the_like_atoms'_initial-state_shifts_from_this_one_eV": [-0.03, 0.14]}}, {"line": "N 1s", "atom": "N3", "which_is": "N bonded to 2 C and Sb", "atoms_like_it_with_itself": 3, "bond_lengths_ang": {"C": [1.45, 1.45], "Sb": [2.03]}, "binding_energy_eV": {"r²SCAN": 403.3, "HSE06": 403.35, "RPBE": 403.24, "PBEsol": 403.49}, "shifts": [{"from": "free NH3's N bonded to 3 H", "eV": {"r²SCAN": -2.22, "HSE06": -2.17, "RPBE": -2.28, "PBEsol": -2.03}, "initial-state_part_in_r²SCAN_eV": 0.11, "final-state_part_in_r²SCAN_eV": -2.33}], "in_r²SCAN": {"bader_charge_without_and_with_the_hole_e": [-1.3, -1.2]}}], "agreement_of_the_functionals": {"shifts_whose_sign_they_agree_on": 2, "shifts_whose_sign_they_disagree_on": 0, "other_shifts_within_0.1_eV_of_zero_in_one_or_more": 1, "their_mean_span": "0.17 eV, or 16% of the shifts' mean size"}, "structure": {"about": "In Å. The atoms with lines are numbered.", "atoms": ["Sb1 0.00 0.00 0.00", "C2 -2.48 -1.16 -1.20", "N3 0.74 -1.32 -1.36", "C 0.60 -2.75 -1.23", "C 1.93 -0.94 -2.10", "H 1.47 -3.22 -0.73", "H -0.30 -2.99 -0.65", "H 0.50 -3.22 -2.22", "H 2.01 0.15 -2.16", "H 1.88 -1.32 -3.13", "H 2.86 -1.32 -1.65", "C 0.32 -2.07 2.25", "N 0.49 -0.69 1.85", "C 1.55 -0.02 2.57", "H 0.05 -2.13 3.31", "H 1.24 -2.66 2.10", "H -0.48 -2.53 1.67", "H 2.52 -0.52 2.45", "H 1.66 1.01 2.23", "H 1.33 0.01 3.64", "C -2.67 -0.70 1.15", "N -1.77 -1.03 0.06", "H -2.11 -0.56 2.07", "H -3.38 -1.52 1.30", "H -3.26 0.21 0.96", "H -1.78 -1.36 -2.01", "H -3.07 -0.26 -1.46", "H -3.19 -2.00 -1.14"]}, "run_times": ["the ground state of a molecule in VASP, in PBEsol and then RPBE and then r²SCAN and then HSE06 (28 atoms): 717 s on 16 vCPUs (Intel Xeon).", "a core hole of a molecule in VASP, in PBEsol and then RPBE and then r²SCAN and then HSE06, 3 runs (28 atoms): 313 to 490 s each on 16 vCPUs (AMD EPYC, Intel Xeon)."]}